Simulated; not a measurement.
{"film": "amorphous In–Zn oxide (In:Zn = 1:5)", "defect": "one added H", "series": "Added H atoms in amorphous In–Zn oxide (In:Zn = 1:5), from site to site", "method": "Plane-wave PAW DFT in our DFT code, at the one k-point (¼, ¼, ¼) and at the film's own fixed lattice. r²SCAN found the structures, with the middle of a smooth cutoff at 330 eV in the searches and then at 540 eV. HSE06, DD-PBE0 and HISS are single points at those structures, at 510 eV. DD-PBE0 has 1/ε∞ = 0.253 of exact exchange, by the film's calculated ε∞, and HISS is a double range-separated hybrid. An even number of electrons was relaxed without spin, and then tested for a lower magnetic state in r²SCAN, but in the hybrids only at saddles with a narrow gap. \"HSE06, relaxed\" is no single point, but has each structure converged again in HSE06. At each charge DFT relaxed starting structures about the site, and for a full shell that stayed there a learned potential proposed more. The lowest form at the site was taken, which needn't be the lowest in the cell. Where hops were searched, it then settled, step by step, into any lower minimum that it reaches with its electrons kept, either over less than 0.2 eV or, if that minimum is no hop away, by a way no higher than its lowest hop. Values are for the settled form unless they say otherwise. H was searched throughout one sphere, of radius 3.5 Å about an O, so its forms lie at different places. At +1 it's a hydroxyl. At −1 it was searched as H⁻ on metal, and separately as a hydroxyl beside two electrons that metals trap within 4.2 Å of the H, and a level takes the lower of those in each method unless it says otherwise. That second search mostly began by drawing two metals together as the O between them made way. It had no learned potential, hops or settling, so how fast its form arises is unknown, and charge 0 wasn't started from it. A hop moves an O or H by over 1.5 Å to another site, or changes what an H is bonded to. It keeps any trapped electrons at every minimum and saddle on its way, and in r²SCAN has a barrier back of at least 0.15 eV. Its barrier is r²SCAN's highest saddle over the start, with no zero-point energy or correction for images. Where it has several, those within 0.1 eV of that one were tested too, and some lower ones, as where its prefactor is large. Its rate adds the waiting time over any of them that lengthens the wait by a quarter or more in some method. An untested one may still be the slowest. A rate is along that one way, and counts no time in any minimum but the start. A hop's end may fall further. A single hop may be undone, so these aren't the activation energies of diffusion. Climbing-image nudged elastic bands (NEBs) ran towards the likeliest neighbouring minima. A saddle was sought at each hump, and any that converged was relaxed down both sides, until saddles, or NEBs with no hump, joined the two ends, or a few rounds had run. The lowest hops found are given, with each sort of end in turn. Rates are from harmonic transition-state theory with quantum modes and no thermal expansion, times Skodje and Truhlar's tunnelling factor for a parabolic barrier. A prefactor is one saddle's rate divided by exp(−barrier/kT), so it includes the zero-point energy, which the barrier leaves out. Every method's rate has r²SCAN's prefactor, in which any other mode within 15 cm⁻¹ of zero counts as 15. The modes are the whole cell's, at the lower cutoff. Structures and charges are r²SCAN's. In, Ga and Zn count as bonded to O within 2.65, 2.35 and 2.5 Å, and to H within 2.45, 2.2 and 2.25. A bond to O is broken or made if it passes that by 0.15 Å on both sides. Coordinates are in Å from the O, the vacant site, the H or the middle of two H.", "film's_making": "The film is modelled by 6 cubic, periodic and stoichiometric cells of 150 atoms, with no surface and no hydrogen of their own. A learned potential cooled each from a melt, at 30 K/ps from 1,900 to 700 K, at no pressure. Most compositions were cooled more slowly, but those like this one then tend to crystallise. 2 more of this film's cells were dropped for beginning to crystallise. r²SCAN relaxed the cells to zero pressure, though a cube keeps a shear stress of about 1 GPa, and aged them: it put a vacancy (neutral, and +2) or a proton at each O, or a hydride beside each metal atom, relaxed, undid that and relaxed again, and kept any form that was over 0.04 eV lower with no O–O or metal–metal bond. A wider search can still find lower ones. A sputtered or ALD film isn't made so, and its structure may differ.", "known_errors": "At 34 sites r²SCAN's search was repeated with twice the effort and another seed. Of their 50 lowest barriers, 37 stayed within 0.05 eV. The rest moved by a median of 24%, and three several-fold, mostly as the defect began in another form. At the full cutoff and with opposite finite differences, 12 hops' r²SCAN prefactors moved by 0.08 of a decade (root mean square; 20%), but the harmonic approximation itself wasn't tested. Converged again in cells eight times as large, in r²SCAN at the lower cutoff, 61 barriers moved by 0.10 eV (root mean square; 12% of their mean), and most where the defect rearranges the film widely. Nine more had saddles whose filled level lay over r²SCAN's conduction edge or within 0.3 eV of it, and at least four of those ionised. Even with their electrons kept at the defect, the nine fell by 25% on average (17% in HSE06 at those structures), and two by over 75%. At the same structures, 31 r²SCAN barriers differed in VASP by 0.05 eV (root mean square; 6%). Against the RPA at the same structures, 36 barriers of defects with H were on average 12% lower in r²SCAN, and 7 to 8% in HSE06 and DD-PBE0, while HISS's scattered by 12%. For 24 of bare vacancies, the root mean square difference was 5% in HSE06 and DD-PBE0, 10% in r²SCAN and 14% in HISS. ", "lab_check": "We found no measurement of single hops in a film, or of H⁻'s, so only H⁺'s long-range diffusion was tested. For H⁺ in crystalline In₂O₃, HSE06's diffusivity at 450 °C was 6 times the measured one, within our bar of 30 times, but its activation energy was 44% (0.21 eV) too high, which misses our bar of 25%. In amorphous InGaZnO₄, HSE06's diffusivity (a geometric mean of eight cells) was off from four measured ones by a factor of 12 (from the logarithms' root mean square), within the bar of 30, being about 12 times too low at 100 °C and 19 times too high at 400. Its activation energy was 54% (0.44 eV) over the slope through those four, which misses the bar of 25%, and the other methods' were 46 to 68% over. The search was widened after the first comparison, in which HSE06 had a factor of 14 and 61%. The four are from one study, by way of a later paper's figure, of films rich in H whose ratio we took to be 1:1:1, and don't lie on one line: deuterium's slope up to 200 °C is 0.89 eV, and H's from 300 °C is 1.29. In crystalline ZnO, where we set no bar as measured slopes disagree, HSE06's diffusivity at 300 °C was about 85 times two measured ones, which traps may lower. Models of films' anneals and transistors' drift that were built on like calculations have missed their tests against measurements.", "cell": {"atoms": "In12 Zn60 O78", "side_Å": 12.24, "film's_density_g/cm³": 5.92}, "site": "cell 2, site 143, an O that was chosen at random, apart from its cell's others", "charges": [{"charge": "+1", "start": {"hydrogen_is": "a hydroxyl", "hydrogen": [{"nearest_O_Å": 0.968, "next_O_Å": 2.65, "between_those_O_Å": 3.45, "nearest_O's_metals": "Zn at 1.98 Å (4 O), Zn at 2.00 Å (4 O), Zn at 2.13 Å (4 O)", "Bader_charge_e": 0.57}]}, "search": "17 relaxations at neighbouring places, 37 NEBs and 52 saddles", "hops": [{"hop": "the proton moves to another O", "saddles_on_the_way": 1, "H_moves_Å": [1.39], "film's_change": {"furthest_move": "Zn by 0.67 Å", "move_over_0.5_Å": "1 Zn and 1 O", "bonds_broken": "1 Zn–O"}, "saddle": {"its_unstable_mode_moves_most": "H", "hydrogen": [{"nearest_O_Å": 1.196, "next_O_Å": 1.25, "between_those_O_Å": 2.36, "nearest_O's_metals": "Zn at 1.91 Å (4 O), Zn at 1.99 Å (4 O), Zn at 2.02 Å (4 O)", "Bader_charge_e": 0.6}], "atoms_within_3.5_Å_of_the_moving_H_xyz": "H 0.00 0.00 0.00; O 0.76 0.30 -0.87; O -0.98 -0.66 0.40; Zn -0.13 -1.47 -1.26; Zn -2.14 0.89 0.25; Zn -0.80 -1.43 2.13; Zn 0.06 1.71 -2.09; Zn 2.65 0.08 -1.07; O -1.90 1.57 -1.59; O -0.29 0.24 3.01; Zn 1.48 0.96 2.62; O -1.60 2.32 1.49; O 0.81 -3.12 -0.81; O -1.62 -1.85 -2.36; O 0.90 -2.41 2.29", "imaginary_wavenumber_cm⁻¹": 951}, "end": {"hydrogen_is": "a hydroxyl", "hydrogen": [{"nearest_O_Å": 0.993, "next_O_Å": 1.73, "between_those_O_Å": 2.54, "nearest_O's_metals": "Zn at 1.94 Å (4 O), Zn at 2.01 Å (4 O), Zn at 2.14 Å (4 O)", "Bader_charge_e": 0.59}]}, "end_over_the_start_eV": {"r²SCAN": 0.32, "HSE06": 0.26, "DD-PBE0": 0.26, "HISS": 0.19, "HSE06, relaxed": 0.26}, "barrier_eV": {"r²SCAN": 0.52, "HSE06": 0.46, "DD-PBE0": 0.47, "HISS": 0.43, "HSE06, relaxed": 0.46}, "barrier's_range_across_methods": {"eV": 0.09, "percent_of_their_mean": 19}, "zero-point_change_eV": -0.08, "rates": {"100 °C": {"prefactor_THz": 49.0, "log10_of_the_rate_per_second": {"r²SCAN": 6.6, "HSE06": 7.5, "DD-PBE0": 7.4, "HISS": 7.8, "HSE06, relaxed": 7.5}, "range_in_decades": 1.2, "H's_rate_over_D's": 4.4}, "250 °C": {"prefactor_THz": 17.0, "log10_of_the_rate_per_second": {"r²SCAN": 8.2, "HSE06": 8.8, "DD-PBE0": 8.7, "HISS": 9.0, "HSE06, relaxed": 8.8}, "range_in_decades": 0.9, "H's_rate_over_D's": 3.0}, "400 °C": {"prefactor_THz": 9.4, "log10_of_the_rate_per_second": {"r²SCAN": 9.0, "HSE06": 9.5, "DD-PBE0": 9.5, "HISS": 9.7, "HSE06, relaxed": 9.5}, "range_in_decades": 0.7, "H's_rate_over_D's": 2.4}}}, {"hop": "the proton moves to another O", "saddles_on_the_way": 2, "at_the_highest": "H turns on its O", "H_moves_Å": [4.34], "film's_change": {"furthest_move": "Zn by 0.34 Å", "bonds_broken": "1 Zn–O"}, "saddle": {"its_unstable_mode_moves_most": "H", "hydrogen": [{"nearest_O_Å": 0.967, "next_O_Å": 2.26, "between_those_O_Å": 3.16, "nearest_O's_metals": "Zn at 1.92 Å (4 O), Zn at 1.96 Å (4 O)", "Bader_charge_e": 0.53}], "atoms_within_3.5_Å_of_the_moving_H_xyz": "H 0.00 0.00 0.00; O 0.19 -0.46 0.83; Zn -1.08 1.52 -0.91; O -0.69 0.09 -2.15; Zn 2.11 -0.68 0.51; Zn -0.77 -2.10 0.58; O -2.64 0.85 -0.02; Zn 1.20 -0.30 -2.49; O 0.33 2.74 -0.91; O 2.75 1.17 0.41; O 2.40 -1.43 -1.28; Zn -2.66 -0.90 -1.41; Zn -2.71 -0.02 1.79; O -2.10 -2.63 -0.74", "imaginary_wavenumber_cm⁻¹": 203}, "end": {"hydrogen_is": "a hydroxyl", "hydrogen": [{"nearest_O_Å": 0.968, "next_O_Å": 2.44, "between_those_O_Å": 2.86, "nearest_O's_metals": "Zn at 2.02 Å (4 O), Zn at 2.10 Å (4 O), Zn at 2.27 Å (4 O)", "Bader_charge_e": 0.55}]}, "end_over_the_start_eV": {"r²SCAN": -0.29, "HSE06": -0.32, "DD-PBE0": -0.32, "HISS": -0.36, "HSE06, relaxed": -0.32}, "barrier_eV": {"r²SCAN": 0.65, "HSE06": 0.65, "DD-PBE0": 0.65, "HISS": 0.68, "HSE06, relaxed": 0.65}, "barrier's_range_across_methods": {"eV": 0.03, "percent_of_their_mean": 5}, "zero-point_change_eV": -0.01, "other_saddles_that_slow_it": [{"over_r²SCAN's_highest_eV": {"r²SCAN": -0.01, "HSE06": -0.03, "DD-PBE0": -0.03, "HISS": -0.05}, "imaginary_wavenumber_cm⁻¹": 1003, "zero-point_change_eV": -0.1, "prefactor_THz": {"100 °C": 180.0, "250 °C": 54.0, "400 °C": 29.0}}], "rates": {"100 °C": {"prefactor_THz": 12.0, "log10_of_the_rate_per_second": {"r²SCAN": 4.3, "HSE06": 4.3, "DD-PBE0": 4.3, "HISS": 3.8, "HSE06, relaxed": 4.2}, "range_in_decades": 0.5, "H's_rate_over_D's": 1.3}, "250 °C": {"prefactor_THz": 12.0, "log10_of_the_rate_per_second": {"r²SCAN": 6.7, "HSE06": 6.8, "DD-PBE0": 6.7, "HISS": 6.5, "HSE06, relaxed": 6.7}, "range_in_decades": 0.3, "H's_rate_over_D's": 1.4}, "400 °C": {"prefactor_THz": 12.0, "log10_of_the_rate_per_second": {"r²SCAN": 8.1, "HSE06": 8.1, "DD-PBE0": 8.1, "HISS": 7.9, "HSE06, relaxed": 8.1}, "range_in_decades": 0.2, "H's_rate_over_D's": 1.5}}, "notes": ["Its rates, and H's over D's (in r²SCAN), count the other saddle given too, while the barrier and the prefactor beside them are those of r²SCAN's highest alone. A height over it is from single points at both saddles, as the search left them, with spin tested only at a narrow gap. Relaxed HSE06 takes HSE06's."]}, {"hop": "the proton moves to another O", "saddles_on_the_way": 1, "H_moves_Å": [2.6], "film's_change": {"furthest_move": "Zn by 0.69 Å", "move_over_0.5_Å": "1 Zn", "bonds_broken": "2 Zn–O", "bonds_made": "1 Zn–O"}, "saddle": {"its_unstable_mode_moves_most": "H", "hydrogen": [{"nearest_O_Å": 1.139, "next_O_Å": 1.35, "between_those_O_Å": 2.43, "nearest_O's_metals": "Zn at 1.97 Å (4 O), Zn at 2.04 Å (4 O), Zn at 2.08 Å (4 O)", "Bader_charge_e": 0.6}], "atoms_within_3.5_Å_of_the_moving_H_xyz": "H 0.00 0.00 0.00; O -0.83 -0.78 -0.05; O 1.26 0.47 -0.18; Zn 1.09 -1.51 -0.37; Zn -1.76 0.42 -1.40; Zn 1.60 1.46 1.46; O -0.72 2.01 -1.70; Zn 1.41 2.25 -1.13; O 0.07 1.27 2.61; Zn -1.68 -2.55 -0.21; O 1.40 -2.13 -2.15; Zn -0.24 -0.47 3.33; Zn -1.73 2.01 2.11; O 1.70 -2.89 0.89; Zn 0.16 -1.01 -3.34", "imaginary_wavenumber_cm⁻¹": 732}, "end": {"hydrogen_is": "a hydroxyl", "hydrogen": [{"nearest_O_Å": 0.987, "next_O_Å": 1.82, "between_those_O_Å": 2.74, "nearest_O's_metals": "Zn at 2.02 Å (4 O), Zn at 2.11 Å (4 O), Zn at 2.12 Å (4 O)", "Bader_charge_e": 0.59}]}, "end_over_the_start_eV": {"r²SCAN": 0.06, "HSE06": 0.06, "DD-PBE0": 0.06, "HISS": 0.1, "HSE06, relaxed": 0.06}, "barrier_eV": {"r²SCAN": 0.78, "HSE06": 0.8, "DD-PBE0": 0.81, "HISS": 0.93, "HSE06, relaxed": 0.8}, "barrier's_range_across_methods": {"eV": 0.15, "percent_of_their_mean": 19}, "zero-point_change_eV": -0.14, "rates": {"100 °C": {"prefactor_THz": 360.0, "log10_of_the_rate_per_second": {"r²SCAN": 4.0, "HSE06": 3.8, "DD-PBE0": 3.6, "HISS": 1.9, "HSE06, relaxed": 3.7}, "range_in_decades": 2.1, "H's_rate_over_D's": 3.9}, "250 °C": {"prefactor_THz": 100.0, "log10_of_the_rate_per_second": {"r²SCAN": 6.5, "HSE06": 6.3, "DD-PBE0": 6.2, "HISS": 5.0, "HSE06, relaxed": 6.3}, "range_in_decades": 1.5, "H's_rate_over_D's": 2.7}, "400 °C": {"prefactor_THz": 53.0, "log10_of_the_rate_per_second": {"r²SCAN": 7.9, "HSE06": 7.7, "DD-PBE0": 7.7, "HISS": 6.7, "HSE06, relaxed": 7.7}, "range_in_decades": 1.1, "H's_rate_over_D's": 2.2}}}]}, {"charge": "−1", "start": {"hydrogen_is": "H on metal", "hydrogen": [{"nearest_O_Å": 2.379, "its_metals": "Zn at 1.64 Å (4 O), Zn at 1.66 Å (3 O)", "Bader_charge_e": -0.4}]}, "search": "22 relaxations at neighbouring places, 16 NEBs and 24 saddles", "ionising": "It can give electrons to the conduction band, as it becomes a hydroxyl. In r²SCAN the lowest such way found has its top 0.65 eV over the start. That is only an upper bound, and has no rate, since the band lies well over its true edge at this k-point.", "hops": [{"hop": "H moves among the metals", "saddles_on_the_way": 1, "H_moves_Å": [2.95], "film's_change": {"furthest_move": "Zn by 0.99 Å", "move_over_0.5_Å": "3 Zn and 1 O", "bonds_broken": "1 In–O and 2 Zn–O", "bonds_made": "3 Zn–O"}, "saddle": {"its_unstable_mode_moves_most": "H", "hydrogen": [{"nearest_O_Å": 2.387, "its_metals": "Zn at 1.62 Å (3 O), In at 2.39 Å (5 O)", "Bader_charge_e": -0.42}], "atoms_within_3.5_Å_of_the_moving_H_xyz": "H 0.00 0.00 0.00; Zn 0.23 0.33 1.57; O 1.88 0.12 -1.47; In 0.90 -1.72 -1.39; O -1.23 -1.56 -1.49; O -1.40 -0.91 1.87; Zn 0.56 1.59 -2.03; Zn -1.43 -2.20 0.39; O 1.46 1.91 1.15; Zn -2.06 0.22 -1.71; O -1.27 1.98 -1.40; Zn -1.42 2.45 0.52; O 1.18 -0.83 2.88; O 0.35 -3.21 0.15; In 3.03 1.14 0.03; Zn -3.08 -0.11 1.33", "imaginary_wavenumber_cm⁻¹": 262}, "end": {"hydrogen_is": "H on metal", "hydrogen": [{"nearest_O_Å": 2.503, "its_metals": "Zn at 1.65 Å (3 O), In at 2.02 Å (5 O)", "Bader_charge_e": -0.45}]}, "end_over_the_start_eV": {"r²SCAN": -0.11, "HSE06": -0.06, "DD-PBE0": -0.06, "HISS": 0.06, "HSE06, relaxed": -0.05}, "barrier_eV": {"r²SCAN": 0.53, "HSE06": 0.6, "DD-PBE0": 0.6, "HISS": 0.73, "HSE06, relaxed": 0.6}, "barrier's_range_across_methods": {"eV": 0.2, "percent_of_their_mean": 33}, "zero-point_change_eV": -0.09, "rates": {"100 °C": {"prefactor_THz": 220.0, "log10_of_the_rate_per_second": {"r²SCAN": 7.2, "HSE06": 6.3, "DD-PBE0": 6.2, "HISS": 4.5, "HSE06, relaxed": 6.2}, "range_in_decades": 2.7, "H's_rate_over_D's": 1.7}, "250 °C": {"prefactor_THz": 150.0, "log10_of_the_rate_per_second": {"r²SCAN": 9.1, "HSE06": 8.4, "DD-PBE0": 8.4, "HISS": 7.1, "HSE06, relaxed": 8.4}, "range_in_decades": 1.9, "H's_rate_over_D's": 1.5}, "400 °C": {"prefactor_THz": 120.0, "log10_of_the_rate_per_second": {"r²SCAN": 10.1, "HSE06": 9.6, "DD-PBE0": 9.6, "HISS": 8.6, "HSE06, relaxed": 9.6}, "range_in_decades": 1.5, "H's_rate_over_D's": 1.4}}}, {"hop": "H moves among the metals", "saddles_on_the_way": 1, "H_moves_Å": [2.66], "film's_change": {"furthest_move": "O by 1.98 Å", "move_over_0.5_Å": "2 O and 3 Zn", "bonds_broken": "1 In–O and 3 Zn–O", "bonds_made": "4 Zn–O"}, "saddle": {"its_unstable_mode_moves_most": "H", "hydrogen": [{"nearest_O_Å": 2.312, "its_metals": "Zn at 1.63 Å (3 O), Zn at 2.17 Å (4 O), Zn at 2.24 Å (4 O)", "Bader_charge_e": -0.41}], "atoms_within_3.5_Å_of_the_moving_H_xyz": "H 0.00 0.00 0.00; Zn 0.24 1.01 -1.26; Zn 0.30 -0.75 2.01; Zn -1.04 1.55 1.24; O 1.61 -1.48 0.75; O -1.70 1.43 -0.74; O 1.07 1.06 1.93; Zn -2.19 -0.46 -1.05; O -1.33 -2.25 -0.85; In 0.78 -2.65 -0.70; In 2.77 0.38 0.86; O 0.80 0.06 -2.91; O -1.36 -1.72 2.24; O 1.18 2.69 -1.38", "imaginary_wavenumber_cm⁻¹": 140}, "end": {"hydrogen_is": "H on metal", "hydrogen": [{"nearest_O_Å": 2.372, "its_metals": "Zn at 1.70 Å (3 O), In at 2.00 Å (5 O)", "Bader_charge_e": -0.46}]}, "end_over_the_start_eV": {"r²SCAN": 0.38, "HSE06": 0.41, "DD-PBE0": 0.41, "HISS": 0.49, "HSE06, relaxed": 0.41}, "barrier_eV": {"r²SCAN": 0.9, "HSE06": 0.93, "DD-PBE0": 0.94, "HISS": 1.1, "HSE06, relaxed": 0.94}, "barrier's_range_across_methods": {"eV": 0.2, "percent_of_their_mean": 21}, "zero-point_change_eV": -0.09, "rates": {"100 °C": {"prefactor_THz": 150.0, "log10_of_the_rate_per_second": {"r²SCAN": 2.1, "HSE06": 1.5, "DD-PBE0": 1.4, "HISS": -0.7, "HSE06, relaxed": 1.5}, "range_in_decades": 2.8, "H's_rate_over_D's": 1.5}, "250 °C": {"prefactor_THz": 89.0, "log10_of_the_rate_per_second": {"r²SCAN": 5.3, "HSE06": 4.9, "DD-PBE0": 4.9, "HISS": 3.4, "HSE06, relaxed": 4.9}, "range_in_decades": 2.0, "H's_rate_over_D's": 1.3}, "400 °C": {"prefactor_THz": 71.0, "log10_of_the_rate_per_second": {"r²SCAN": 7.1, "HSE06": 6.9, "DD-PBE0": 6.8, "HISS": 5.6, "HSE06, relaxed": 6.8}, "range_in_decades": 1.5, "H's_rate_over_D's": 1.2}}}]}], "note_on_the_runs": "A run of rough relaxations has up to four, with the time of all and the steps of the longest.", "run_times": ["rough r²SCAN relaxations of a search, in our DFT code, 11 runs (151 atoms): 94 to 1,081 s each on 4 vCPUs (AMD EPYC, Intel Xeon).", "rough r²SCAN bands, with their saddles and descents, in our DFT code, 49 runs (151 atoms): 76 to 2,090 s each on 8 vCPUs (AMD EPYC, Intel Xeon).", "rough r²SCAN bands, with their saddles and descents, in our DFT code, 4 runs (151 atoms): 178 to 2,116 s each on 4 vCPUs (AMD EPYC, Intel Xeon).", "r²SCAN saddle search and single point, in our DFT code, 6 runs (151 atoms): 219 to 439 s each on 8 vCPUs (AMD EPYC, Intel Xeon).", "single points in HSE06, DD-PBE0, HISS, with the search for lower states, in our DFT code, 10 runs (151 atoms): 37 to 58 s each on one H100.", "HSE06 saddle search and single point, in our DFT code, 5 runs (151 atoms): 22 to 35 s each on one H100.", "r²SCAN relaxation and single point, in our DFT code, 5 runs (151 atoms): 152 to 387 s each on 8 vCPUs (AMD EPYC, Intel Xeon).", "HSE06 relaxation and single point, in our DFT code, 5 runs (151 atoms): 20 to 29 s each on one H100.", "the whole cell's rough r²SCAN force constants, by finite differences, in our DFT code, 8 runs (151 atoms): 141 to 186 s each on one H100.", "single points in r²SCAN, HSE06, DD-PBE0, HISS, with the search for lower states, in our DFT code, 2 runs (151 atoms): 38 to 45 s each on one H100."]}